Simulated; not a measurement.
{"formula": "Nb3In", "space_group": "P4/mmm", "property": "plasma frequency and Fermi velocity", "method": {"name": "r²SCAN", "program": "The DFT code and BoltzTraP2 26.3.1", "known_error": "In our tests on 28 metals, its plasma frequencies missed the measured ones by 13% in the median and were mostly too high, most of all in the magnets Fe and FeSn, at 1.7 and 2.6 times the measured."}, "notes": ["BoltzTraP2 interpolated the bands from 270 irreducible k-points. The sums over the Fermi surface are at 300 K, without spin–orbit coupling. The plasma frequency is Drude's, unscreened. All electrons are taken to have one mean free path λ, which isn't calculated. Correlations that make electrons heavier are left out."], "caution": "The crystal's structure or ground state is in some doubt; see the notes after the results.", "values": {"plasma_frequency_eV": 3.88, "rms_fermi_velocity_1e5_m_per_s": 4.32, "resistivity_times_mean_free_path_1e-16_ohm_m2": 15.5, "lowest_plasma_frequency_eV": 3.44, "highest_plasma_frequency_eV": 4.63, "resistivity_times_mean_free_path_along_best_axis_1e-16_ohm_m2": 10.5, "resistivity_times_mean_free_path_along_worst_axis_1e-16_ohm_m2": 20.4}, "structure": {"cell": {"a": 4.524, "c": 3.645}, "sites": [["Nb", "1a", 0, 0, 0], ["Nb", "2e", 0, 0.5, 0.5], ["In", "1c", 0.5, 0.5, 0]], "relaxed_in": "r²SCAN", "starting_structure": "a calculated one from the Alexandria database"}, "ground_state": {"method": "r²SCAN", "program": "dft", "energy_above_hull_meV_per_atom": 25, "magnetic_order": "none"}, "notes_on_the_results": {"notes": ["The plasma frequency is 3.44 eV in the ab plane and 4.63 along c, with a root mean square of 3.88. On their own k-mesh, these sums have 0.58 states per eV and atom at the Fermi level.", "The resistivity times λ is 20.4 × 10⁻¹⁶ Ω m² in the ab plane and 10.5 along c, with a harmonic mean of 15.5.", "The remaining notes are on the crystal's structure and ground state.", "The crystal lies 25 meV per atom above another structure of this formula, one from Alexandria in space group P4/mmm too but with its atoms arranged differently."]}, "run_times": {"this_property": ["r²SCAN single point with band energies, 3 runs (4 atoms, 588 k-points): from 10 s (bands at 105 k-points) to 15 s (bands at 320 k-points) on 4 vCPUs (Intel Xeon), summing to 40 s.", "BoltzTraP2, band interpolation and Boltzmann transport, 2 runs (4 atoms, 4 bands): 5 s (105 irreducible k-points) and 5 s (270 irreducible k-points) on 4 vCPUs (AMD EPYC).", "Together these used 3.3 vCPU-minutes."]}}